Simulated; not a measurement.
{"material": "amorphous SiO₂/largely crystalline HfO₂ with an oxide layer of 50% Ba and 50% Yb", "family": "dipole layers between amorphous silica and largely crystalline hafnia", "design": {"dopant": "Ba", "codopant": "Yb", "share": 50}, "added_cations_1e14_per_cm2": {"Ba": 3.63, "Yb": 3.63}, "method": "Learned potentials made this structure. NEP89 quenched the two films, and PET-MAD relaxed them, and then, with every mass set to 25 u, melted the middle of the stack at 5000 K, held it at 3200 K for 4.5 ps, cooled it to 1400 K in 9 ps and then to 100 K, and relaxed it. r²SCAN in VASP at 420 eV (PAW, Γ point, dipole correction) then relaxed it for up to 12 steps, towards 0.12 eV/Å. Atoms tagged 0 stayed where the potentials put them, and those tagged 2 moved as one body. A threshold shift is the vacuum step of a blank, which is the same stack with a layer of HfO₂, less this stack's. The learned potential is poor for open 4f shells, so it melted Lu in place of Yb, and only the DFT relaxation tells the two apart. There Yb is trivalent, with its 4f electrons held in the core, so their levels are left out of the gap. Our DFT code has no PAW file of Eu, Gd or Yb with 4f in the core, so VASP calculated these cells. The undoped ones are our DFT code's.", "check_against_measurements": "This method missed its check: for six elements, differences between mean shifts were 0.32 V off, where 0.25 was allowed and predicting no change gives 0.44. That supports a large change's direction, and not its size. The other quantities are unchecked. No measured shift was compared for Ba. No measured shift was compared for Yb.", "limits": "There is no silicon channel, gate metal or fixed charge, and the layer was put at the interface by hand. The potentials have no explicit long-range electrostatics. PET-MAD's energies favour large dipoles more than r²SCAN's do, so it probably exaggerates differences between layers. The slab's free faces can set its gap. The melt's height is fixed by an assumed volume for each oxide, which the added thickness mostly repeats.", "note": "This is one small glass. Its step scatters from glass to glass by 0.6 to 1.2 V, depending on the layer, so only the mean of many is a prediction. A state's shares are of its weight inside VASP's PAW spheres, and another division would give other shares.", "zero_of_the_shifts": "The blank only adds HfO₂ to HfO₂, which should shift nothing, yet its vacuum step lies 0.26 ± 0.05 V from that of the stack with no layer, for an unknown cause. So the zero of these shifts is unsure by about that much, and those from the blank were mostly more negative than the measured ones.", "threshold_shift_of_all_cells_V": {"mean": -0.922, "standard_error": 0.08, "cells": 127, "mean_from_the_stack_with_no_layer": -0.654}, "r2SCAN": {"vacuum_step_hafnia_less_silica_eV": -0.413, "slab_gap_eV": 3.632, "highest_filled_state_shares": {"O": 0.91, "Si": 0.0, "Hf": 0.08, "Ba": 0.01, "Yb": 0.0}, "lowest_empty_state_shares": {"O": 0.26, "Si": 0.03, "Hf": 0.56, "Ba": 0.03, "Yb": 0.11}, "threshold_shift_V": -0.863, "largest_force_left_eV_per_angstrom": 0.081, "dopants": {"Ba": {"effective_coordination_number": 6.22, "oxygen_bond_angstrom": 2.751, "share_of_its_oxygens_on_Si": 0.28, "share_of_its_oxygens_on_Hf": 0.76}, "Yb": {"effective_coordination_number": 4.93, "oxygen_bond_angstrom": 2.213, "share_of_its_oxygens_on_Si": 0.44, "share_of_its_oxygens_on_Hf": 0.56}}, "Si_O_Si_bridges": 42, "oxygens_on_one_Si": 12, "O_O_bonds": 0}, "structure_from_the_learned_potentials": {"cell_angstrom": [10.5, 10.5, 29.0], "elements": "O O O O O O Si O Si Si Si O O O O O Si Si Si O O O O O O Si Si Si O O O Si O O O O Si O O O O Si O O O O Si Si O O Si Si O O Si O O O O O Si Si Si Si O O O Si O O O Si O O Hf O O Hf Hf Hf O O O Hf O O O O Hf O O O Hf O O Hf O O O O Hf O Hf O O Hf O O O O O O Hf Hf Hf O Hf Hf O O O Hf Hf O Hf O O O Hf O Hf O O O O O O O O Hf Hf O O Hf O Ba Yb Yb O O Ba Yb Yb O O O O Ba O O Ba O", "tags": "010001100100101110101101100111011110100001101111011100001100000110101010222211121121122122122121222111221222211122111111122211121211212121222211111111111111111111", "positions_angstrom": [[2.609, 7.785, 8.103], [6.59, 2.626, 11.643], [5.663, 5.964, 8.32], [4.306, 8.141, 6.155], [8.296, 1.01, 5.992], [9.006, 8.605, 11.311], [9.601, 9.972, 11.951], [8.242, 5.737, 7.315], [5.286, 4.387, 8.254], [1.378, 5.79, 10.961], [10.488, 8.053, 6.269], [6.395, 3.799, 7.245], [5.084, 4.77, 12.032], [2.153, 3.563, 5.535], [5.244, 3.67, 9.668], [1.167, 9.735, 9.38], [2.882, 6.626, 13.424], [8.825, 5.439, 5.829], [1.263, 8.163, 8.931], [3.838, 4.085, 7.592], [5.14, 0.599, 10.354], [2.647, 5.984, 11.943], [0.274, 1.742, 5.825], [9.388, 3.055, 12.644], [5.327, 0.641, 13.139], [6.728, 1.001, 6.322], [0.624, 3.317, 6.069], [4.452, 0.821, 11.797], [7.857, 7.079, 9.506], [9.757, 0.508, 10.715], [6.477, 1.127, 7.95], [5.943, 0.06, 9.078], [0.158, 5.269, 11.916], [7.192, 9.687, 9.67], [8.011, 5.193, 11.789], [6.797, 8.0, 7.339], [0.586, 3.519, 9.232], [1.538, 8.068, 5.751], [9.853, 0.628, 8.019], [2.889, 5.972, 6.08], [6.051, 10.086, 5.898], [2.173, 9.77, 13.031], [1.034, 1.968, 9.538], [4.785, 4.361, 5.175], [3.956, 2.413, 11.722], [1.651, 4.571, 9.907], [5.253, 3.384, 11.25], [0.21, 0.563, 9.391], [9.567, 6.902, 5.531], [9.671, 3.813, 10.022], [8.164, 9.954, 14.707], [7.605, 8.348, 10.489], [9.976, 4.324, 5.499], [4.895, 9.647, 8.22], [7.15, 6.618, 8.132], [6.222, 2.207, 5.338], [0.57, 9.926, 12.676], [1.12, 7.208, 10.231], [7.487, 4.775, 5.066], [0.604, 3.731, 7.624], [3.409, 4.463, 6.058], [5.507, 8.925, 6.901], [6.265, 3.812, 5.624], [9.343, 4.29, 11.59], [2.358, 8.193, 13.384], [0.049, 7.833, 7.921], [8.341, 0.97, 15.322], [2.859, 7.511, 6.52], [6.66, 9.41, 14.984], [9.984, 9.557, 5.92], [4.5, 6.744, 13.738], [9.77, 0.587, 6.412], [8.969, 3.738, 21.92], [1.976, 8.989, 21.927], [7.219, 10.402, 22.405], [3.719, 1.343, 23.934], [0.147, 5.029, 20.263], [1.804, 2.052, 17.504], [1.926, 4.018, 19.842], [5.471, 2.49, 23.508], [7.175, 6.828, 16.757], [7.062, 6.59, 14.243], [3.724, 9.034, 23.885], [4.957, 3.368, 16.275], [9.051, 4.858, 18.138], [1.972, 6.267, 22.117], [7.222, 6.593, 23.929], [2.754, 7.953, 18.52], [7.22, 5.152, 22.404], [1.971, 3.739, 21.923], [10.468, 6.718, 16.606], [5.474, 3.736, 21.921], [3.72, 10.402, 22.409], [4.972, 1.437, 16.712], [8.97, 8.987, 21.923], [8.706, 6.695, 15.516], [0.222, 6.593, 23.932], [5.469, 1.015, 22.12], [7.221, 1.344, 23.93], [2.023, 5.758, 14.472], [3.615, 6.219, 18.397], [5.442, 6.82, 18.908], [8.97, 2.49, 23.505], [3.722, 3.785, 23.879], [3.507, 10.283, 20.283], [1.973, 7.738, 23.509], [1.971, 1.017, 22.119], [0.22, 1.345, 23.932], [3.723, 6.591, 23.93], [3.55, 5.212, 20.165], [4.374, 5.706, 16.5], [0.492, 7.768, 20.195], [0.221, 10.404, 22.408], [3.721, 5.152, 22.404], [10.327, 6.669, 18.72], [8.48, 10.463, 13.064], [7.092, 5.752, 18.622], [5.439, 7.147, 15.56], [7.367, 4.599, 20.231], [4.361, 8.655, 16.117], [6.166, 4.092, 17.698], [5.472, 7.739, 23.505], [1.971, 2.49, 23.507], [0.22, 9.035, 23.883], [9.105, 9.164, 19.843], [0.144, 10.418, 20.315], [7.429, 10.221, 20.156], [8.971, 1.014, 22.117], [1.797, 9.393, 19.691], [5.469, 8.987, 21.921], [6.408, 6.154, 12.439], [10.126, 8.788, 18.136], [5.472, 6.264, 22.115], [1.671, 5.31, 18.128], [7.218, 9.036, 23.88], [6.478, 3.174, 14.991], [7.221, 3.786, 23.882], [8.406, 7.209, 19.327], [0.218, 3.786, 23.879], [0.221, 5.154, 22.405], [8.972, 7.739, 23.508], [8.972, 6.266, 22.118], [0.564, 2.691, 19.09], [9.166, 3.527, 19.717], [2.846, 3.14, 15.904], [1.703, 2.792, 13.392], [7.533, 2.112, 13.363], [0.897, 4.844, 16.06], [3.185, 2.929, 18.682], [3.092, 10.38, 11.834], [5.358, 9.333, 18.948], [4.775, 0.018, 15.152], [8.533, 2.933, 16.508], [9.179, 8.701, 14.971], [8.236, 2.297, 18.533], [2.555, 0.149, 14.343], [6.436, 7.877, 11.496], [1.232, 8.938, 16.129], [1.899, 0.153, 17.913], [0.236, 2.74, 16.351], [5.69, 2.362, 19.679], [9.266, 4.804, 15.292]]}, "structure_after_r2SCAN": {"cell_angstrom": [10.5, 10.5, 29.0], "elements": "O O O O O O Si O Si Si Si O O O O O Si Si Si O O O O O O Si Si Si O O O Si O O O O Si O O O O Si O O O O Si Si O O Si Si O O Si O O O O O Si Si Si Si O O O Si O O O Si O O Hf O O Hf Hf Hf O O O Hf O O O O Hf O O O Hf O O Hf O O O O Hf O Hf O O Hf O O O O O O Hf Hf Hf O Hf Hf O O O Hf Hf O Hf O O O Hf O Hf O O O O O O O O Hf Hf O O Hf O Ba Yb Yb O O Ba Yb Yb O O O O Ba O O Ba O", "tags": "010001100100101110101101100111011110100001101111011100001100000110101010222211121121122122122121222111221222211122111111122211121211212121222211111111111111111111", "positions_angstrom": [[2.609, 7.785, 8.103], [6.7, 2.649, 11.553], [5.663, 5.964, 8.32], [4.306, 8.141, 6.155], [8.296, 1.01, 5.992], [9.101, 8.635, 11.248], [9.712, 9.991, 11.906], [8.242, 5.737, 7.315], [5.286, 4.387, 8.254], [1.497, 5.803, 10.953], [10.488, 8.053, 6.269], [6.395, 3.799, 7.245], [5.222, 4.799, 12.031], [2.153, 3.563, 5.535], [5.239, 3.68, 9.664], [1.186, 9.742, 9.35], [3.086, 6.691, 13.363], [8.825, 5.439, 5.829], [1.268, 8.165, 8.934], [3.838, 4.085, 7.592], [5.224, 0.627, 10.341], [2.794, 6.031, 11.893], [0.274, 1.742, 5.825], [9.479, 3.081, 12.628], [5.459, 0.657, 13.104], [6.728, 1.001, 6.322], [0.624, 3.317, 6.069], [4.553, 0.854, 11.782], [7.888, 7.083, 9.485], [9.825, 0.558, 10.696], [6.477, 1.127, 7.95], [5.974, 0.049, 9.068], [0.292, 5.273, 11.921], [7.244, 9.685, 9.622], [8.136, 5.24, 11.749], [6.797, 8.0, 7.339], [0.669, 3.535, 9.228], [1.538, 8.068, 5.751], [9.853, 0.628, 8.019], [2.889, 5.972, 6.08], [6.051, 10.086, 5.898], [2.295, 9.813, 12.965], [1.114, 1.974, 9.482], [4.785, 4.361, 5.175], [4.065, 2.444, 11.751], [1.746, 4.592, 9.877], [5.344, 3.414, 11.246], [0.257, 0.588, 9.362], [9.567, 6.902, 5.531], [9.769, 3.832, 10.026], [8.367, 10.051, 14.681], [7.682, 8.368, 10.459], [9.976, 4.324, 5.499], [4.895, 9.647, 8.22], [7.15, 6.618, 8.132], [6.222, 2.207, 5.338], [0.69, 9.925, 12.605], [1.168, 7.217, 10.237], [7.487, 4.775, 5.066], [0.604, 3.731, 7.624], [3.409, 4.463, 6.058], [5.507, 8.925, 6.901], [6.265, 3.812, 5.624], [9.459, 4.321, 11.586], [2.549, 8.25, 13.307], [0.049, 7.833, 7.921], [8.525, 1.081, 15.257], [2.859, 7.511, 6.52], [6.865, 9.499, 14.977], [9.984, 9.557, 5.92], [4.708, 6.814, 13.671], [9.77, 0.587, 6.412], [9.358, 3.917, 21.763], [2.366, 9.168, 21.77], [7.609, 10.582, 22.249], [4.109, 1.522, 23.777], [0.53, 5.182, 20.131], [2.128, 2.185, 17.374], [2.294, 4.171, 19.699], [5.86, 2.669, 23.351], [7.481, 6.962, 16.619], [7.301, 6.703, 14.142], [4.114, 9.213, 23.728], [5.242, 3.498, 16.161], [9.448, 4.99, 18.014], [2.362, 6.446, 21.961], [7.612, 6.772, 23.773], [3.13, 8.082, 18.472], [7.61, 5.332, 22.247], [2.361, 3.918, 21.766], [10.683, 6.86, 16.514], [5.864, 3.915, 21.764], [4.11, 10.581, 22.252], [5.302, 1.575, 16.617], [9.36, 9.166, 21.767], [8.978, 6.817, 15.37], [0.612, 6.772, 23.775], [5.859, 1.194, 21.963], [7.611, 1.523, 23.773], [2.244, 5.865, 14.454], [3.962, 6.353, 18.276], [5.807, 6.881, 18.75], [9.36, 2.669, 23.348], [4.112, 3.964, 23.722], [3.873, 10.459, 20.134], [2.363, 7.917, 23.353], [2.361, 1.196, 21.962], [0.61, 1.524, 23.775], [4.113, 6.77, 23.773], [3.91, 5.357, 20.02], [4.712, 5.786, 16.398], [0.789, 7.926, 20.14], [0.611, 10.583, 22.251], [4.111, 5.332, 22.247], [10.684, 6.824, 18.634], [8.612, 10.498, 13.022], [7.478, 5.873, 18.446], [5.72, 7.265, 15.461], [7.752, 4.766, 20.073], [4.555, 8.714, 15.999], [6.643, 4.19, 17.463], [5.862, 7.918, 23.349], [2.361, 2.669, 23.351], [0.61, 9.214, 23.726], [9.508, 9.318, 19.723], [0.528, 10.59, 20.177], [7.829, 10.385, 20.04], [9.361, 1.193, 21.96], [2.161, 9.54, 19.568], [5.859, 9.166, 21.764], [6.541, 6.19, 12.413], [10.64, 8.938, 18.076], [5.862, 6.444, 21.958], [2.013, 5.492, 18.008], [7.608, 9.215, 23.723], [6.647, 3.296, 14.796], [7.611, 3.966, 23.725], [8.756, 7.388, 19.116], [0.608, 3.965, 23.722], [0.611, 5.333, 22.248], [9.362, 7.918, 23.352], [9.362, 6.445, 21.961], [0.936, 2.859, 18.948], [9.545, 3.689, 19.596], [3.151, 3.21, 15.774], [1.778, 2.803, 13.491], [7.635, 2.124, 13.272], [1.111, 4.986, 16.029], [3.539, 3.12, 18.487], [3.202, 10.413, 11.765], [5.768, 9.387, 18.979], [4.976, 0.11, 15.136], [8.792, 3.073, 16.413], [9.418, 8.83, 14.922], [8.622, 2.444, 18.436], [2.691, 0.214, 14.264], [6.528, 7.914, 11.488], [1.623, 8.969, 16.067], [2.28, 0.303, 17.768], [0.523, 2.855, 16.218], [6.06, 2.506, 19.527], [9.528, 4.926, 15.196]]}, "run_times": ["melt and quench of 2 cells with the learned potential PET-MAD, 64 runs (162 atoms): 2,030 to 5,521 s each on 4 vCPUs (AMD EPYC, Intel Xeon).", "r²SCAN relaxation in VASP, 128 runs (162 atoms): 865 to 6,816 s each on 16 vCPUs (AMD EPYC, Intel Xeon).", "HSE06 single point in VASP, 4 runs (162 atoms): 1,138 to 2,024 s each on 16 vCPUs (AMD EPYC, Intel Xeon)."]}